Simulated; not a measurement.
{"formula": "ScPt2Al", "space_group": "Fm-3m", "property": "electron–phonon coupling and superconductivity", "method": {"name": "An attempt at harmonic phonons and their coupling to the electrons by linear response in PBEsol, with spin–orbit coupling", "program": "dft", "known_error": "In our tests on 11 heavy superconductors it gave 0.4 to 3.4 times the measured transition temperatures, and typically 0.8 times."}, "notes": ["The second relaxation has no spin–orbit coupling.", "It's in PBEsol since we don't run r²SCAN's linear response with spin–orbit coupling."], "values": {"electron_phonon_coupling_lambda": null, "superconducting_temperature_K": null}, "structure": {"cell": {"a": 6.351}, "sites": [["Sc", "4a", 0, 0, 0], ["Pt", "8c", 0.25, 0.25, 0.25], ["Al", "4b", 0.5, 0.5, 0.5]], "relaxed_in": "r²SCAN", "starting_structure": "a calculated one from the Materials Cloud three-dimensional crystals database, as copied in the data set Massive Atomic Diversity"}, "ground_state": {"method": "r²SCAN", "program": "dft", "energy_above_hull_meV_per_atom": 80, "magnetic_order": "none"}, "notes_on_the_results": {"notes": ["No value is given. In PBEsol it has an imaginary harmonic phonon, of 2.8i meV at q = (0.33, 0.33, 0.33) in the reciprocal axes of the cell that is given. The crystal may distort, or be held by its atoms' own motion, or the functional may be wrong. A mode this small can also come from too few k-points. Over the two modes of that frequency, Pt has 70% of the atoms' mean square displacement and Sc 21%. Of the mean square motion between Pt and its nearest neighbours (Al and Sc), 19% is along the bonds and the rest across them. For the linear response, the crystal was first relaxed again in PBEsol, where its volume is 1.5% smaller.", "The remaining notes are on the crystal's structure and ground state.", "Another structure of this formula, one from OQMD in space group P6_3/mmc, lies 65 meV per atom below the crystal."]}, "run_times": {"this_property": ["PBEsol single point (4 atoms, 5×5×5 k-mesh): 5 s on 4 vCPUs (Intel Xeon).", "PBEsol relaxation, 2 runs (4 atoms): 7 s (9×9×9 k-mesh, 5 steps) and 12 s (15×15×15 k-mesh, 4 steps) on 4 vCPUs (Intel Xeon).", "PBEsol+SOC DFPT electron–phonon coupling with its ground state, Boltzmann resistivity and Eliashberg equations, stopped early after an imaginary phonon (4 atoms, 9×9×9 k-mesh, 3×3×3 q-mesh): 92 s on 60 vCPUs (Intel Xeon).", "Together these used 94 vCPU-minutes."]}}